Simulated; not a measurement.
{"formula": "Ba4AgO", "space_group": "Cmcm", "property": "relaxed structure and formation energy", "method": {"name": "r²SCAN", "program": "dft", "known_error": "On alloys and other crystals with few anions or none in our tests, it missed measured formation enthalpies by 0.05 eV per atom and volumes by 1.5% on average. Its competing phases and elements may have used one too. Put on one zero, their energies agreed within 0.13 meV per atom in nine of ten, but about one magnetic run in fifty ended in another state."}, "notes": ["A learned potential took the relaxation's first steps, and DFT finished it. No distortion of lower symmetry was looked for, except any that an order of spins or orbitals brings, so the crystal may be unstable against one.", "The hull is built from a list of measured and predicted phases of these elements, in the same method. Most of those were relaxed by a learned potential and then loosely by DFT, which in a few left the potential's cell as it was.", "In our tests the cohesive energies of 22 transition metals missed by 0.4 eV per atom on average, and a compound carries its elements' errors in proportion.", "The states at the Fermi level are averaged over about 0.1 eV.", "A label such as Ba1 counts that element's sites, in the structure's order.", "The formation energy is relative to bcc Ba, fcc Ag and O₂ molecules.", "Our list of phases has no other structure of this formula, so none was compared.", "r²SCAN can give a metal moments that are too large, or that the real one lacks, and can choose the wrong order."], "caution": "Some of these results are doubtful; see the notes after them.", "structure": {"cell": {"a": 10.648, "b": 9.407, "c": 10.772}, "sites": [["Ba", "8f", 0, 0.216, 0.0517], ["Ba", "8g", 0.1889, 0.5161, 0.25], ["Ag", "4c", 0, 0.8943, 0.25], ["O", "4c", 0, 0.3587, 0.25]], "relaxed_in": "r²SCAN", "before_relaxation": {"source": "a calculated one from the Alexandria database", "space_group": "Cmcm", "cell": {"a": 10.676, "b": 9.342, "c": 10.96}, "sites": [["Ba", "8f", 0, 0.2184, 0.0514], ["Ba", "8g", 0.1915, 0.5224, 0.25], ["Ag", "4c", 0, 0.8924, 0.25], ["O", "4c", 0, 0.3626, 0.25]]}}, "values": {"formation_energy_eV_per_atom": -0.987, "energy_above_hull_meV_per_atom": 32, "cohesive_energy_eV_per_atom": 3.3, "band_gap_eV": 0.0, "states_at_fermi_level_per_eV_per_atom": 0.72, "unenhanced_sommerfeld_coefficient_mJ_per_K2_per_mol_of_atoms": 1.7, "density_g_per_cm3": 4.14, "volume_Å3_per_atom": 44.95, "magnetic_order": "ferromagnetic", "kind_of_order_is_decided_in_this_method": false, "net_moment_μB_per_formula_unit": 0.49, "dimensions_of_bonding": 3, "is_polar": false, "nearest_neighbours_Å": {"Ba–O": 2.5, "Ba–Ag": 3.41}, "neighbours": {"Ba1": "1 O at 2.52 Å and 2 Ag at 3.41 and 3.70 Å", "Ba2": "1 O at 2.50 Å, 2 Ag at 3.51 and 4.09 Å and 3 Ba (1 at 4.02 and 2 at 4.07 Å)", "Ag": "8 Ba at 3.41 to 4.09 Å", "O": "4 Ba (2 at 2.50 and 2 at 2.52 Å) [OBa₄ tetrahedron, angles 107 to 116°]"}, "lowest_mixture_of_other_formulas": [{"formula": "Ba2O", "space_group": "Ibam", "share_of_atoms": 0.5, "formation_energy_eV_per_atom": -1.86, "structure_is_from": "our own calculations"}, {"formula": "BaAg", "space_group": "Pnma", "share_of_atoms": 0.333, "formation_energy_eV_per_atom": -0.267, "structure_is_from": "the Materials Project"}, {"formula": "Ba", "share_of_atoms": 0.167}], "energy_above_that_mixture_meV_per_atom": 32}, "notes_on_the_results": {"notes": ["The magnetic order is undecided, since a rougher run with opposed spins, which are slight within the atomic spheres, ended near or below parallel spins and wasn't followed up."]}, "run_times": {"relaxation_and_ground_state": ["The learned potential PET-MAD, first guess at the structure, which DFT may not use (12 atoms): 13 s on 4 vCPUs (AMD EPYC).", "r²SCAN single point, 3 runs (12 atoms): from 15 s (72 k-points, light settings) to 74 s (32 k-points, spin-polarised) on 4 vCPUs (AMD EPYC), summing to 2.5 min.", "r²SCAN single point, 7 runs (spin-polarised, light settings): from 20 s (12 atoms, 72 k-points) to 51 s (24 atoms, 36 k-points) on 16 vCPUs (AMD EPYC), summing to 4.2 min.", "r²SCAN relaxation, 4 runs (12 atoms): from 19 s (72 k-points, 6 steps) to 92 s (192 k-points, spin-polarised, 5 steps) on 16 vCPUs (AMD EPYC), summing to 3.6 min.", "r²SCAN single point with band energies (12 atoms, 192 k-points, bands at 100 k-points, spin-polarised): 89 s on 16 vCPUs (AMD EPYC).", "Together these used 2.7 vCPU-hours."]}}